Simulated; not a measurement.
{"formula": "C10H12F6FeN4O6S2", "space_group": "P-1", "property": "electric field gradients and quadrupole couplings", "method": {"name": "r²SCAN+rVV10", "program": "dft", "known_error": "In our tests on 74 crystals, none a known magnet or with a U, 83 quadrupole couplings lay typically 10% from the measured ones, but small ones can be far off, and in four salts with nearly degenerate d orbitals Fe's Mössbauer splittings were mostly 1.6 to 3 times too large."}, "notes": ["The gradients are for atoms at rest. Vzz is the tensor's principal value of largest size. A coupling is the size of eQVzz/h, for the isotope's tabulated quadrupole moment Q (Stone, IAEA, INDC(NDS)-0833, 2021). A site's number counts its element's sites in the structure's order.", "The gradients are those of the magnetic state, whose order, uneven filling of the orbitals or slight distortion can give a site a gradient or an asymmetry that the structure's symmetry forbids. Where it makes a site's atoms differ, the largest is given. An NQR line leaves out the hyperfine field of that order, which would split it.", "Our tests had no ²H, and no ¹⁴N in a molecule. Where water or a CH₃, NH₃ or NH₄ group turns, a measured coupling is an average, and can be far smaller.", "The remaining notes are on the crystal's structure and ground state.", "Without a U, the gap in r²SCAN+rVV10 of a compound with moments on an open d shell can be several times too narrow.", "r²SCAN+rVV10 can choose the wrong magnetic order, or give one to a crystal that really has none."], "caution": "The crystal's structure or ground state is in some doubt; see the notes after the results.", "structure": {"cell": {"a": 6.412, "b": 8.257, "c": 8.843, "alpha": 87.36, "beta": 86.99, "gamma": 80.93}, "sites": [["Fe", "1a", 0, 0, 0], ["C", "2i", 0.1085, 0.7345, 0.4396], ["C", "2i", 0.1809, 0.3338, 0.9257], ["C", "2i", 0.2191, 0.4853, 0.8515], ["C", "2i", 0.4117, 0.8439, 0.7937], ["C", "2i", 0.4114, 0.2151, 0.3066], ["O", "2i", 0.1446, 0.9274, 0.2031], ["O", "2i", 0.2769, 0.6333, 0.1809], ["O", "2i", 0.467, 0.8065, 0.3256], ["N", "2i", 0.1436, 0.2144, 0.9863], ["N", "2i", 0.2677, 0.8874, 0.8731], ["H", "2i", 0.0715, 0.5485, 0.8064], ["H", "2i", 0.2728, 0.5626, 0.9336], ["H", "2i", 0.2798, 0.1509, 0.2862], ["H", "2i", 0.3378, 0.4592, 0.7596], ["H", "2i", 0.3646, 0.3471, 0.2857], ["H", "2i", 0.4557, 0.1913, 0.4241], ["S", "2i", 0.2701, 0.778, 0.2683], ["F", "2i", 0.0908, 0.2699, 0.5938], ["F", "2i", 0.1085, 0.8468, 0.5434], ["F", "2i", 0.1893, 0.5877, 0.5012]], "relaxed_in": "r²SCAN+rVV10", "starting_structure": "a measured one from the Crystallography Open Database"}, "values": {"sites": {"Fe": {"Vzz_1e21_V_per_m2": 20.1, "asymmetry": 0.05}, "C1": {"Vzz_1e21_V_per_m2": -3.82, "asymmetry": 0.04}, "C2": {"Vzz_1e21_V_per_m2": -4.2, "asymmetry": 0.22}, "C3": {"Vzz_1e21_V_per_m2": 2.27, "asymmetry": 0.19}, "C4": {"Vzz_1e21_V_per_m2": -4.11, "asymmetry": 0.17}, "C5": {"Vzz_1e21_V_per_m2": 2.32, "asymmetry": 0.13}, "O1": {"Vzz_1e21_V_per_m2": 13.0, "asymmetry": 0.22, "isotope": "17O", "quadrupole_coupling_size_MHz": 8.03, "highest_NQR_line_MHz": 2.39}, "O2": {"Vzz_1e21_V_per_m2": 11.7, "asymmetry": 0.29, "isotope": "17O", "quadrupole_coupling_size_MHz": 7.25, "highest_NQR_line_MHz": 2.14}, "O3": {"Vzz_1e21_V_per_m2": 11.4, "asymmetry": 0.27, "isotope": "17O", "quadrupole_coupling_size_MHz": 7.05, "highest_NQR_line_MHz": 2.09}, "N1": {"Vzz_1e21_V_per_m2": -5.72, "asymmetry": 0.03, "Vzz_axis": "towards a neighbouring C", "isotope": "14N", "quadrupole_coupling_size_MHz": 2.83, "highest_NQR_line_MHz": 2.14}, "N2": {"Vzz_1e21_V_per_m2": -5.52, "asymmetry": 0.03, "Vzz_axis": "towards a neighbouring C", "isotope": "14N", "quadrupole_coupling_size_MHz": 2.73, "highest_NQR_line_MHz": 2.07}, "H1": {"Vzz_1e21_V_per_m2": 2.78, "asymmetry": 0.04, "isotope": "2H", "quadrupole_coupling_size_MHz": 0.192, "highest_NQR_line_MHz": 0.146}, "H2": {"Vzz_1e21_V_per_m2": 2.67, "asymmetry": 0.04, "isotope": "2H", "quadrupole_coupling_size_MHz": 0.184, "highest_NQR_line_MHz": 0.14}, "H3": {"Vzz_1e21_V_per_m2": 2.69, "asymmetry": 0.04, "isotope": "2H", "quadrupole_coupling_size_MHz": 0.186, "highest_NQR_line_MHz": 0.141}, "H4": {"Vzz_1e21_V_per_m2": 2.77, "asymmetry": 0.04, "isotope": "2H", "quadrupole_coupling_size_MHz": 0.192, "highest_NQR_line_MHz": 0.146}, "H5": {"Vzz_1e21_V_per_m2": 2.68, "asymmetry": 0.05, "isotope": "2H", "quadrupole_coupling_size_MHz": 0.185, "highest_NQR_line_MHz": 0.141}, "H6": {"Vzz_1e21_V_per_m2": 2.64, "asymmetry": 0.04, "isotope": "2H", "quadrupole_coupling_size_MHz": 0.182, "highest_NQR_line_MHz": 0.139}, "S": {"Vzz_1e21_V_per_m2": -2.68, "asymmetry": 0.54, "isotope": "33S", "quadrupole_coupling_size_MHz": 4.5, "highest_NQR_line_MHz": 2.36}, "F1": {"Vzz_1e21_V_per_m2": 27.3, "asymmetry": 0.02}, "F2": {"Vzz_1e21_V_per_m2": 27.3, "asymmetry": 0.02}, "F3": {"Vzz_1e21_V_per_m2": 27.1, "asymmetry": 0.01}}}, "ground_state": {"method": "r²SCAN+rVV10", "program": "dft", "energy_above_hull_meV_per_atom": 330, "magnetic_order": "ferromagnetic", "kind_of_order_is_decided_in_this_method": false}, "notes_on_the_results": {"notes": ["By Löwdin's projections, N1's p orbital along the axis of Vzz holds 1.47 electrons, and the two across it 1.19 each on average; N2's p orbital along the axis of Vzz holds 1.48 electrons, and the two across it 1.18 each on average. These counts move charge from anions to cations, so they compare only between sites with like neighbours, and to about 0.03 electron. In our tests such counts followed large changes of a gradient, but not always those of about 10%.", "The remaining notes are on the crystal's structure and ground state.", "Its volume ends 8% smaller than in the measured structure from which it began. The calculation leaves out thermal and zero-point expansion.", "The magnetic order is undecided, since the lowest states are too close to rank with confidence."]}, "run_times": {"this_property": ["r²SCAN+rVV10 single point with electric field gradients (41 atoms, 96 k-points, spin-polarised): 81 s on 16 vCPUs (AMD EPYC).", "r²SCAN+rVV10 single point (41 atoms, 96 k-points, spin-polarised): 1.7 min on 16 vCPUs (AMD EPYC).", "Together these used 49 vCPU-minutes."]}}